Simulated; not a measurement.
{"material": "monolayer GaSe on PtTe₂", "family": "contacts to monolayer semiconductors", "design": {"channel": "GaSe", "contact": "PtTe2", "face": null}, "system": "monolayer GaSe on PtTe₂", "channel": "GaSe", "contact": "PtTe₂", "contact_structure": "1T", "contact_face": "(0001)", "method": "One unstrained sheet on a slab of the contact, relaxed in r²SCAN+rVV10 by our DFT code, with 0.1 eV of Gaussian smearing, from a structure that the learned potential PET-MAD had chosen and relaxed. The free sheet's HSE06 band edges, with spin–orbit shifts from r²SCAN in VASP, are placed by the electrostatic potential at the sheet's innermost atoms. The values are the cells' weighted mean.", "check_against_measurements": {"summary": "Against published spectra of 18 monolayers on clean conductors (such as those of Bruix et al.), hole barriers were 0.20 eV off (root mean square, and 0.64 at worst), and the change from one channel to another 0.13 eV off, while three monolayer transistors' electron barriers (Xing et al. and Liu et al.) were 0.16 to 0.63 eV under the calculated ones. The change from one contact to another is much less sure: in those spectra it was 0.23 eV off, no better than predicting no change (0.20), and in devices, mostly of thicker flakes that were calculated as one sheet, it was 0.34 eV off against 0.42, a gain that rests on one laboratory's series, with only 5 of 14 large calculated changes measured at half their size or more. One more measured contact gave no result, as its relaxation didn't settle. A later comparison, with one spectrum each of MoSSe, WSSe, PtTe₂, phosphorene, arsenene and PbI₂ (such as that of Sakano et al.), was worse: their hole barriers were 0.38 eV off (0.73 for phosphorene), and a change of channel 0.41 eV, against 0.73 for predicting none. Beyond those, only the dichalcogenides of Mo and W, PtSe₂, InSe and GaSe were compared. The other properties, the metallic compounds and most of the other contacts weren't.", "properties": {"electron barrier": {"bar": "missed, with an error of 0.23 eV in a change of contact in spectra, against 0.20 for predicting no change, though it met the bar in devices and, over all the spectra, for a change of channel", "least_change_taken_as_resolved": "0.45 eV"}, "hole barrier": {"bar": "missed, with an error of 0.23 eV in a change of contact in spectra, against 0.20 for predicting no change, though it met the bar in devices and, over all the spectra, for a change of channel", "least_change_taken_as_resolved": "0.45 eV"}}, "failed": {"a barrier's change between two contacts, against spectra": "an error in a change of 0.23 eV, against a bar of 0.40 and 0.20 for predicting no change, though it beat that against devices"}}, "limits": "This is an ideal, clean and static contact to an undoped sheet, unlike a metal that is evaporated straight onto one. The free sheet's edges are moved rigidly, which leaves out the contact's screening of the gap and the mixing of their states. Barriers read from transistors can be far lower. Only pure Fe, Co and Ni have spin, and no charge density wave is looked for, though a contact's free top layer can relax into one. The sheet can shift one thin slab's work function by up to about 0.3 eV.", "definitions": "The electron barrier is the sheet's conduction edge less the Fermi level, and the hole barrier the Fermi level less its valence edge. The spacing is between the two facing planes of atoms. The work of separation parts the two without letting either relax.", "free_sheet": {"structure": "GaSe type", "lattice_A": [3.75, 3.75], "ionisation_energy_eV": 6.312, "electron_affinity_eV": 3.324}, "values": {"electron_barrier_eV": 0.998, "hole_barrier_eV": 1.99, "work_function_of_slab_underside_eV": 4.417, "vacuum_level_change_on_adding_sheet_eV": -0.088, "rigid_work_of_separation_J_per_m2": 0.226, "spacing_between_outer_planes_A": 3.622}, "cells": [{"contact_thickness": "2 layers", "contact_strains": [-0.0342, -0.0342], "area_A2": 158.34, "weight": 0.462, "values": {"electron_barrier_eV": 0.983, "hole_barrier_eV": 2.005, "work_function_of_slab_underside_eV": 4.381, "vacuum_level_change_on_adding_sheet_eV": -0.066, "rigid_work_of_separation_J_per_m2": 0.228, "spacing_between_outer_planes_A": 3.662}, "largest_force_eV_per_A": 0.001, "structure_from_learned_potential": {"cell_A": [[-3.75, 12.991, 0.0], [-9.376, -9.743, 0.0], [0.0, 0.0, 31.158]], "symbols": ["Ga", "Ga", "Se", "Se", "Ga", "Ga", "Se", "Se", "Ga", "Ga", "Se", "Se", "Ga", "Ga", "Se", "Se", "Ga", "Ga", "Se", "Se", "Ga", "Ga", "Se", "Se", "Ga", "Ga", "Se", "Se", "Ga", "Ga", "Se", "Se", "Ga", "Ga", "Se", "Se", "Ga", "Ga", "Se", "Se", "Ga", "Ga", "Se", "Se", "Ga", "Ga", "Se", "Se", "Ga", "Ga", "Se", "Se", "Te", "Te", "Te", "Te", "Te", "Te", "Te", "Te", "Te", "Te", "Te", "Te", "Pt", "Pt", "Pt", "Pt", "Pt", "Pt", "Pt", "Pt", "Pt", "Pt", "Pt", "Pt", "Te", "Te", "Te", "Te", "Te", "Te", "Te", "Te", "Te", "Te", "Te", "Te", "Te", "Te", "Te", "Te", "Te", "Te", "Te", "Te", "Te", "Te", "Te", "Te", "Pt", "Pt", "Pt", "Pt", "Pt", "Pt", "Pt", "Pt", "Pt", "Pt", "Pt", "Pt", "Te", "Te", "Te", "Te", "Te", "Te", "Te", "Te", "Te", "Te", "Te", "Te"], "positions_A": [[-10.581, 4.118, 22.973], [-10.568, 4.118, 20.53], [-10.59, 6.285, 24.136], [-10.581, 6.279, 19.343], [-12.463, 7.364, 22.962], [-12.46, 7.361, 20.516], [-12.466, 9.526, 24.138], [-12.479, 9.524, 19.344], [-14.349, 10.6, 22.979], [-14.354, 10.589, 20.536], [-14.333, 12.767, 24.151], [-14.359, 12.758, 19.388], [-8.722, 7.374, 22.963], [-8.72, 7.378, 20.516], [-8.727, 9.535, 24.14], [-8.718, 9.553, 19.353], [-10.6, 10.613, 22.961], [-10.605, 10.616, 20.514], [-10.585, 12.779, 24.128], [-10.595, 12.773, 19.327], [-12.467, 13.851, 22.964], [-12.464, 13.849, 20.518], [-12.455, 16.021, 24.127], [-12.467, 16.007, 19.336], [-6.85, 10.624, 22.988], [-6.855, 10.634, 20.548], [-6.846, 12.797, 24.139], [-6.821, 12.793, 19.363], [-8.719, 13.865, 22.946], [-8.723, 13.87, 20.496], [-8.721, 16.03, 24.114], [-8.715, 16.03, 19.309], [-10.594, 17.11, 22.938], [-10.59, 17.11, 20.487], [-10.605, 19.267, 24.13], [-10.603, 19.291, 19.334], [-3.092, 10.609, 23.01], [-3.089, 10.607, 20.575], [-3.082, 12.787, 24.154], [-3.073, 12.765, 19.397], [-4.958, 13.868, 22.98], [-4.954, 13.872, 20.538], [-4.967, 16.038, 24.136], [-4.952, 16.023, 19.339], [-6.843, 17.106, 22.95], [-6.844, 17.099, 20.501], [-6.853, 19.265, 24.137], [-6.864, 19.277, 19.354], [-8.729, 20.357, 22.978], [-8.734, 20.355, 20.534], [-8.729, 22.52, 24.158], [-8.724, 22.54, 19.404], [-0.021, -0.012, 15.794], [-1.864, 6.495, 15.821], [-2.825, 2.687, 15.828], [-3.759, -1.106, 15.81], [-4.674, -4.887, 15.835], [-4.676, 9.188, 15.782], [-5.607, 5.4, 15.824], [-6.569, 1.627, 15.83], [-7.501, -2.162, 15.843], [-8.447, -5.962, 15.849], [-9.38, 4.336, 15.826], [-10.316, 0.559, 15.798], [-2.203, 0.53, 14.342], [-4.051, 7.022, 14.34], [-5.002, 3.238, 14.355], [-5.95, -0.545, 14.363], [-6.878, -4.336, 14.387], [-6.879, 9.73, 14.341], [-7.806, 5.95, 14.363], [-8.752, 2.176, 14.35], [-9.685, -1.624, 14.357], [-10.626, -5.425, 14.372], [-11.569, 4.874, 14.361], [-12.503, 1.081, 14.321], [-5.327, 11.36, 12.893], [-3.431, 4.851, 12.91], [-4.395, 1.075, 12.905], [-5.331, -2.713, 12.924], [-10.0, 6.5, 12.933], [-6.247, 7.563, 12.906], [-7.184, 3.794, 12.908], [-8.131, 0.006, 12.913], [-9.062, -3.799, 12.935], [-10.009, -7.583, 12.918], [-10.937, 2.72, 12.902], [-11.868, -1.092, 12.899], [0.0, 0.0, 9.915], [-1.875, 6.496, 9.915], [-2.813, 2.706, 9.915], [-3.75, -1.083, 9.915], [-4.688, -4.872, 9.915], [-4.688, 9.202, 9.915], [-5.625, 5.413, 9.915], [-6.563, 1.624, 9.915], [-7.5, -2.165, 9.915], [-8.438, -5.954, 9.915], [-9.376, 4.33, 9.915], [-10.313, 0.541, 9.915], [-2.188, 0.541, 8.467], [-4.063, 7.037, 8.467], [-5.0, 3.248, 8.467], [-5.938, -0.541, 8.467], [-6.875, -4.33, 8.467], [-6.875, 9.743, 8.467], [-7.813, 5.954, 8.467], [-8.751, 2.165, 8.467], [-9.688, -1.624, 8.467], [-10.626, -5.413, 8.467], [-11.563, 4.872, 8.467], [-12.501, 1.083, 8.467], [-5.313, 11.367, 7.0], [-3.438, 4.872, 7.0], [-4.375, 1.083, 7.0], [-5.313, -2.706, 7.0], [-10.001, 6.496, 7.0], [-6.25, 7.578, 7.0], [-7.188, 3.789, 7.0], [-8.126, 0.0, 7.0], [-9.063, -3.789, 7.0], [-10.001, -7.578, 7.0], [-10.938, 2.706, 7.0], [-11.876, -1.083, 7.0]]}, "structure_after_dft": {"cell_A": [[-3.75, 12.991, 0.0], [-9.376, -9.743, 0.0], [0.0, 0.0, 31.158]], "symbols": ["Ga", "Ga", "Se", "Se", "Ga", "Ga", "Se", "Se", "Ga", "Ga", "Se", "Se", "Ga", "Ga", "Se", "Se", "Ga", "Ga", "Se", "Se", "Ga", "Ga", "Se", "Se", "Ga", "Ga", "Se", "Se", "Ga", "Ga", "Se", "Se", "Ga", "Ga", "Se", "Se", "Ga", "Ga", "Se", "Se", "Ga", "Ga", "Se", "Se", "Ga", "Ga", "Se", "Se", "Ga", "Ga", "Se", "Se", "Te", "Te", "Te", "Te", "Te", "Te", "Te", "Te", "Te", "Te", "Te", "Te", "Pt", "Pt", "Pt", "Pt", "Pt", "Pt", "Pt", "Pt", "Pt", "Pt", "Pt", "Pt", "Te", "Te", "Te", "Te", "Te", "Te", "Te", "Te", "Te", "Te", "Te", "Te", "Te", "Te", "Te", "Te", "Te", "Te", "Te", "Te", "Te", "Te", "Te", "Te", "Pt", "Pt", "Pt", "Pt", "Pt", "Pt", "Pt", "Pt", "Pt", "Pt", "Pt", "Pt", "Te", "Te", "Te", "Te", "Te", "Te", "Te", "Te", "Te", "Te", "Te", "Te"], "positions_A": [[-10.58, 4.121, 22.922], [-10.57, 4.12, 20.491], [-10.59, 6.286, 24.078], [-10.584, 6.28, 19.311], [-12.462, 7.366, 22.91], [-12.459, 7.364, 20.476], [-12.463, 9.527, 24.079], [-12.475, 9.526, 19.311], [-14.344, 10.602, 22.925], [-14.349, 10.592, 20.494], [-14.332, 12.768, 24.087], [-14.353, 12.761, 19.353], [-8.721, 7.372, 22.912], [-8.721, 7.377, 20.479], [-8.725, 9.533, 24.08], [-8.716, 9.549, 19.322], [-10.597, 10.614, 22.91], [-10.601, 10.616, 20.476], [-10.584, 12.778, 24.071], [-10.59, 12.774, 19.304], [-12.463, 13.854, 22.915], [-12.46, 13.85, 20.483], [-12.456, 16.022, 24.071], [-12.464, 16.009, 19.312], [-6.849, 10.624, 22.934], [-6.854, 10.633, 20.506], [-6.844, 12.795, 24.079], [-6.823, 12.794, 19.333], [-8.717, 13.866, 22.901], [-8.719, 13.871, 20.465], [-8.718, 16.03, 24.062], [-8.716, 16.031, 19.289], [-10.591, 17.11, 22.897], [-10.59, 17.109, 20.46], [-10.604, 19.268, 24.074], [-10.603, 19.286, 19.312], [-3.088, 10.612, 22.95], [-3.086, 10.609, 20.526], [-3.082, 12.787, 24.089], [-3.074, 12.769, 19.36], [-4.958, 13.87, 22.927], [-4.953, 13.874, 20.497], [-4.965, 16.038, 24.076], [-4.954, 16.028, 19.312], [-6.841, 17.107, 22.903], [-6.844, 17.103, 20.468], [-6.849, 19.266, 24.078], [-6.862, 19.278, 19.328], [-8.726, 20.356, 22.928], [-8.733, 20.354, 20.499], [-8.726, 22.521, 24.092], [-8.723, 22.536, 19.371], [-0.017, -0.004, 15.645], [-1.868, 6.501, 15.664], [-2.825, 2.696, 15.667], [-3.757, -1.094, 15.656], [-4.675, -4.882, 15.674], [-4.677, 9.196, 15.636], [-5.611, 5.406, 15.663], [-6.566, 1.632, 15.667], [-7.499, -2.155, 15.68], [-8.446, -5.957, 15.685], [-9.376, 4.336, 15.667], [-10.314, 0.562, 15.647], [-2.198, 0.537, 14.192], [-4.054, 7.031, 14.191], [-5.0, 3.245, 14.197], [-5.944, -0.54, 14.206], [-6.876, -4.331, 14.23], [-6.877, 9.737, 14.196], [-7.807, 5.954, 14.207], [-8.75, 2.176, 14.195], [-9.684, -1.62, 14.207], [-10.626, -5.417, 14.215], [-11.566, 4.876, 14.209], [-12.501, 1.086, 14.18], [-5.321, 11.364, 12.784], [-3.43, 4.862, 12.794], [-4.386, 1.079, 12.79], [-5.322, -2.711, 12.808], [-10.0, 6.502, 12.814], [-6.246, 7.571, 12.793], [-7.184, 3.795, 12.79], [-8.126, 0.006, 12.796], [-9.059, -3.792, 12.817], [-10.004, -7.577, 12.802], [-10.937, 2.72, 12.79], [-11.867, -1.086, 12.788], [0.0, 0.0, 10.084], [-1.875, 6.496, 10.084], [-2.813, 2.706, 10.084], [-3.75, -1.083, 10.084], [-4.688, -4.872, 10.084], [-4.688, 9.202, 10.084], [-5.625, 5.413, 10.084], [-6.563, 1.624, 10.084], [-7.5, -2.165, 10.084], [-8.438, -5.954, 10.084], [-9.376, 4.33, 10.084], [-10.313, 0.541, 10.084], [-2.188, 0.541, 8.678], [-4.063, 7.037, 8.678], [-5.0, 3.248, 8.678], [-5.938, -0.541, 8.678], [-6.875, -4.33, 8.678], [-6.875, 9.743, 8.678], [-7.813, 5.954, 8.678], [-8.751, 2.165, 8.678], [-9.688, -1.624, 8.678], [-10.626, -5.413, 8.678], [-11.563, 4.872, 8.678], [-12.501, 1.083, 8.678], [-5.313, 11.367, 7.218], [-3.438, 4.872, 7.218], [-4.375, 1.083, 7.218], [-5.313, -2.706, 7.218], [-10.001, 6.496, 7.218], [-6.25, 7.578, 7.218], [-7.188, 3.789, 7.218], [-8.126, 0.0, 7.218], [-9.063, -3.789, 7.218], [-10.001, -7.578, 7.218], [-10.938, 2.706, 7.218], [-11.876, -1.083, 7.218]]}}, {"contact_thickness": "2 layers", "contact_strains": [0.0294, 0.0294], "area_A2": 194.88, "weight": 0.538, "values": {"electron_barrier_eV": 1.01, "hole_barrier_eV": 1.978, "work_function_of_slab_underside_eV": 4.448, "vacuum_level_change_on_adding_sheet_eV": -0.106, "rigid_work_of_separation_J_per_m2": 0.224, "spacing_between_outer_planes_A": 3.588}, "largest_force_eV_per_A": 0.008, "structure_from_learned_potential": {"cell_A": [[15.001, 0.0, 0.0], [-7.5, 12.991, 0.0], [0.0, 0.0, 30.265]], "symbols": ["Ga", "Ga", "Se", "Se", "Ga", "Ga", "Se", "Se", "Ga", "Ga", "Se", "Se", "Ga", "Ga", "Se", "Se", "Ga", "Ga", "Se", "Se", "Ga", "Ga", "Se", "Se", "Ga", "Ga", "Se", "Se", "Ga", "Ga", "Se", "Se", "Ga", "Ga", "Se", "Se", "Ga", "Ga", "Se", "Se", "Ga", "Ga", "Se", "Se", "Ga", "Ga", "Se", "Se", "Ga", "Ga", "Se", "Se", "Ga", "Ga", "Se", "Se", "Ga", "Ga", "Se", "Se", "Ga", "Ga", "Se", "Se", "Te", "Te", "Te", "Te", "Te", "Te", "Te", "Te", "Te", "Te", "Te", "Te", "Te", "Pt", "Pt", "Pt", "Pt", "Pt", "Pt", "Pt", "Pt", "Pt", "Pt", "Pt", "Pt", "Pt", "Te", "Te", "Te", "Te", "Te", "Te", "Te", "Te", "Te", "Te", "Te", "Te", "Te", "Te", "Te", "Te", "Te", "Te", "Te", "Te", "Te", "Te", "Te", "Te", "Te", "Te", "Pt", "Pt", "Pt", "Pt", "Pt", "Pt", "Pt", "Pt", "Pt", "Pt", "Pt", "Pt", "Pt", "Te", "Te", "Te", "Te", "Te", "Te", "Te", "Te", "Te", "Te", "Te", "Te", "Te"], "positions_A": [[1.317, 5.496, 22.049], [1.308, 5.483, 19.6], [1.323, 7.651, 23.245], [1.279, 7.664, 18.47], [-0.564, 8.743, 22.11], [-0.577, 8.737, 19.675], [-0.552, 10.919, 23.265], [-0.553, 10.914, 18.541], [-2.431, 12.014, 22.108], [-2.425, 12.026, 19.674], [-2.425, 14.192, 23.243], [-2.39, 14.171, 18.469], [-4.3, 15.255, 22.048], [-4.292, 15.258, 19.599], [-4.302, 17.418, 23.217], [-4.305, 17.416, 18.413], [5.073, 5.501, 22.038], [5.077, 5.494, 19.588], [5.077, 7.662, 23.219], [5.054, 7.66, 18.422], [3.192, 8.738, 22.07], [3.182, 8.719, 19.625], [3.216, 10.906, 23.242], [3.185, 10.882, 18.463], [1.333, 11.997, 22.104], [1.345, 11.986, 19.667], [1.337, 14.176, 23.241], [1.345, 14.131, 18.464], [-0.539, 15.254, 22.069], [-0.516, 15.255, 19.625], [-0.549, 17.426, 23.217], [-0.534, 17.408, 18.423], [8.823, 5.513, 22.04], [8.829, 5.521, 19.589], [8.806, 7.672, 23.222], [8.818, 7.697, 18.426], [6.939, 8.755, 22.04], [6.929, 8.759, 19.59], [6.946, 10.918, 23.216], [6.951, 10.924, 18.413], [5.073, 11.995, 22.044], [5.074, 11.99, 19.595], [5.079, 14.165, 23.207], [5.077, 14.15, 18.411], [3.203, 15.251, 22.044], [3.218, 15.248, 19.595], [3.19, 17.414, 23.216], [3.192, 17.415, 18.412], [12.562, 5.505, 22.049], [12.555, 5.507, 19.601], [12.549, 7.661, 23.246], [12.544, 7.699, 18.476], [10.683, 8.764, 22.077], [10.67, 8.782, 19.634], [10.68, 10.931, 23.246], [10.715, 10.957, 18.477], [8.815, 12.011, 22.05], [8.81, 12.026, 19.602], [8.82, 14.179, 23.212], [8.838, 14.184, 18.414], [6.946, 15.25, 22.029], [6.946, 15.251, 19.578], [6.939, 17.408, 23.212], [6.925, 17.422, 18.414], [-0.003, -0.002, 14.978], [4.014, 0.986, 14.964], [1.16, 3.988, 14.981], [-1.7, 6.977, 14.965], [-4.61, 9.969, 14.965], [8.063, 2.007, 14.971], [5.187, 4.997, 14.995], [2.332, 8.009, 14.972], [-0.574, 10.996, 14.94], [12.127, 2.999, 14.981], [9.243, 5.981, 14.993], [6.361, 9.001, 14.992], [3.468, 12.022, 14.967], [1.725, 1.662, 13.649], [5.758, 2.667, 13.662], [2.893, 5.666, 13.666], [0.016, 8.66, 13.645], [-2.89, 11.651, 13.641], [9.809, 3.665, 13.662], [6.928, 6.661, 13.678], [4.052, 9.673, 13.662], [1.154, 12.671, 13.643], [-1.142, 4.658, 13.65], [-4.028, 7.647, 13.659], [8.081, 10.654, 13.659], [12.697, 0.674, 13.649], [-0.575, 2.332, 12.343], [3.452, 3.336, 12.358], [0.591, 6.325, 12.354], [-2.302, 9.314, 12.351], [-5.202, 12.321, 12.348], [7.495, 4.333, 12.369], [4.625, 7.336, 12.371], [1.745, 10.338, 12.352], [6.335, 0.341, 12.35], [11.547, 5.318, 12.356], [8.66, 8.318, 12.367], [5.778, 11.335, 12.355], [10.388, 1.345, 12.35], [0.0, 0.0, 9.63], [4.039, 0.999, 9.63], [1.154, 3.997, 9.63], [-1.731, 6.995, 9.63], [-4.616, 9.993, 9.63], [8.077, 1.999, 9.63], [5.193, 4.997, 9.63], [2.308, 7.995, 9.63], [-0.577, 10.993, 9.63], [12.116, 2.998, 9.63], [9.231, 5.996, 9.63], [6.347, 8.994, 9.63], [3.462, 11.992, 9.63], [1.731, 1.666, 8.321], [5.77, 2.665, 8.321], [2.885, 5.663, 8.321], [0.0, 8.661, 8.321], [-2.885, 11.659, 8.321], [9.808, 3.664, 8.321], [6.924, 6.662, 8.321], [4.039, 9.66, 8.321], [1.154, 12.658, 8.321], [-1.154, 4.664, 8.321], [-4.039, 7.662, 8.321], [8.077, 10.66, 8.321], [12.693, 0.666, 8.321], [-0.577, 2.332, 7.0], [3.462, 3.331, 7.0], [0.577, 6.329, 7.0], [-2.308, 9.327, 7.0], [-5.193, 12.325, 7.0], [7.5, 4.33, 7.0], [4.616, 7.328, 7.0], [1.731, 10.326, 7.0], [6.347, 0.333, 7.0], [11.539, 5.33, 7.0], [8.654, 8.328, 7.0], [5.77, 11.326, 7.0], [10.385, 1.332, 7.0]]}, "structure_after_dft": {"cell_A": [[15.001, 0.0, 0.0], [-7.5, 12.991, 0.0], [0.0, 0.0, 30.265]], "symbols": ["Ga", "Ga", "Se", "Se", "Ga", "Ga", "Se", "Se", "Ga", "Ga", "Se", "Se", "Ga", "Ga", "Se", "Se", "Ga", "Ga", "Se", "Se", "Ga", "Ga", "Se", "Se", "Ga", "Ga", "Se", "Se", "Ga", "Ga", "Se", "Se", "Ga", "Ga", "Se", "Se", "Ga", "Ga", "Se", "Se", "Ga", "Ga", "Se", "Se", "Ga", "Ga", "Se", "Se", "Ga", "Ga", "Se", "Se", "Ga", "Ga", "Se", "Se", "Ga", "Ga", "Se", "Se", "Ga", "Ga", "Se", "Se", "Te", "Te", "Te", "Te", "Te", "Te", "Te", "Te", "Te", "Te", "Te", "Te", "Te", "Pt", "Pt", "Pt", "Pt", "Pt", "Pt", "Pt", "Pt", "Pt", "Pt", "Pt", "Pt", "Pt", "Te", "Te", "Te", "Te", "Te", "Te", "Te", "Te", "Te", "Te", "Te", "Te", "Te", "Te", "Te", "Te", "Te", "Te", "Te", "Te", "Te", "Te", "Te", "Te", "Te", "Te", "Pt", "Pt", "Pt", "Pt", "Pt", "Pt", "Pt", "Pt", "Pt", "Pt", "Pt", "Pt", "Pt", "Te", "Te", "Te", "Te", "Te", "Te", "Te", "Te", "Te", "Te", "Te", "Te", "Te"], "positions_A": [[1.314, 5.496, 22.026], [1.306, 5.488, 19.592], [1.32, 7.65, 23.212], [1.281, 7.668, 18.47], [-0.566, 8.748, 22.088], [-0.574, 8.745, 19.664], [-0.554, 10.918, 23.243], [-0.556, 10.914, 18.525], [-2.428, 12.011, 22.088], [-2.425, 12.019, 19.664], [-2.426, 14.19, 23.213], [-2.397, 14.166, 18.469], [-4.299, 15.253, 22.025], [-4.296, 15.256, 19.591], [-4.302, 17.417, 23.182], [-4.31, 17.414, 18.416], [5.073, 5.501, 22.012], [5.074, 5.496, 19.576], [5.075, 7.659, 23.186], [5.054, 7.662, 18.418], [3.19, 8.736, 22.046], [3.184, 8.724, 19.615], [3.212, 10.903, 23.209], [3.18, 10.887, 18.463], [1.327, 11.994, 22.082], [1.335, 11.987, 19.657], [1.337, 14.175, 23.209], [1.337, 14.134, 18.465], [-0.539, 15.254, 22.047], [-0.526, 15.254, 19.616], [-0.55, 17.426, 23.186], [-0.541, 17.404, 18.419], [8.82, 5.514, 22.014], [8.823, 5.517, 19.577], [8.803, 7.671, 23.188], [8.819, 7.693, 18.424], [6.936, 8.753, 22.014], [6.931, 8.757, 19.577], [6.943, 10.916, 23.181], [6.948, 10.923, 18.415], [5.068, 11.994, 22.021], [5.07, 11.991, 19.586], [5.078, 14.164, 23.174], [5.07, 14.149, 18.407], [3.202, 15.25, 22.022], [3.212, 15.247, 19.587], [3.187, 17.415, 23.181], [3.191, 17.414, 18.415], [12.561, 5.509, 22.027], [12.556, 5.509, 19.593], [12.547, 7.662, 23.215], [12.549, 7.699, 18.474], [10.681, 8.766, 22.054], [10.673, 8.777, 19.624], [10.678, 10.931, 23.215], [10.713, 10.951, 18.475], [8.814, 12.01, 22.027], [8.812, 12.021, 19.594], [8.816, 14.179, 23.177], [8.836, 14.179, 18.413], [6.944, 15.249, 22.001], [6.943, 15.249, 19.562], [6.935, 17.406, 23.178], [6.924, 17.424, 18.413], [-0.006, 0.002, 14.86], [4.015, 0.992, 14.847], [1.154, 3.991, 14.86], [-1.712, 6.98, 14.845], [-4.617, 9.977, 14.847], [8.065, 2.007, 14.852], [5.184, 4.999, 14.872], [2.322, 8.005, 14.85], [-0.578, 10.995, 14.826], [12.123, 2.999, 14.86], [9.238, 5.985, 14.869], [6.352, 9.002, 14.87], [3.466, 12.016, 14.848], [1.724, 1.664, 13.528], [5.761, 2.668, 13.541], [2.888, 5.663, 13.541], [0.007, 8.659, 13.526], [-2.891, 11.655, 13.525], [9.808, 3.666, 13.539], [6.924, 6.662, 13.556], [4.045, 9.668, 13.538], [1.153, 12.666, 13.526], [-1.148, 4.659, 13.528], [-4.036, 7.652, 13.537], [8.076, 10.658, 13.538], [12.695, 0.672, 13.528], [-0.577, 2.331, 12.232], [3.455, 3.333, 12.245], [0.585, 6.324, 12.24], [-2.308, 9.319, 12.24], [-5.202, 12.323, 12.238], [7.496, 4.334, 12.256], [4.622, 7.331, 12.256], [1.739, 10.332, 12.24], [6.339, 0.339, 12.241], [11.542, 5.322, 12.242], [8.653, 8.321, 12.254], [5.774, 11.331, 12.242], [10.387, 1.341, 12.239], [0.0, 0.0, 9.758], [4.039, 0.999, 9.758], [1.154, 3.997, 9.758], [-1.731, 6.995, 9.758], [-4.616, 9.993, 9.758], [8.077, 1.999, 9.758], [5.193, 4.997, 9.758], [2.308, 7.995, 9.758], [-0.577, 10.993, 9.758], [12.116, 2.998, 9.758], [9.231, 5.996, 9.758], [6.347, 8.994, 9.758], [3.462, 11.992, 9.758], [1.731, 1.666, 8.468], [5.77, 2.665, 8.468], [2.885, 5.663, 8.468], [0.0, 8.661, 8.468], [-2.885, 11.659, 8.468], [9.808, 3.664, 8.468], [6.924, 6.662, 8.468], [4.039, 9.66, 8.468], [1.154, 12.658, 8.468], [-1.154, 4.664, 8.468], [-4.039, 7.662, 8.468], [8.077, 10.66, 8.468], [12.693, 0.666, 8.468], [-0.577, 2.332, 7.145], [3.462, 3.331, 7.145], [0.577, 6.329, 7.145], [-2.308, 9.327, 7.145], [-5.193, 12.325, 7.145], [7.5, 4.33, 7.145], [4.616, 7.328, 7.145], [1.731, 10.326, 7.145], [6.347, 0.333, 7.145], [11.539, 5.33, 7.145], [8.654, 8.328, 7.145], [5.77, 11.326, 7.145], [10.385, 1.332, 7.145]]}}], "run_times": ["starting structure from the learned potential PET-MAD, 2 runs (124 to 142 atoms): 32 to 35 s each on 16 vCPUs (AMD EPYC).", "r²SCAN+rVV10 relaxation in our DFT code, 2 runs (124 to 142 atoms): 1,934 to 2,194 s each on 60 vCPUs (AMD EPYC, Intel Xeon).", "r²SCAN+rVV10 single point in our DFT code, 2 runs (124 to 142 atoms): 246 to 321 s each on 60 vCPUs (AMD EPYC).", "r²SCAN+rVV10 single points on the whole and its two parts in our DFT code, 2 runs (124 to 142 atoms): 270 to 405 s each on 60 vCPUs (AMD EPYC)."]}